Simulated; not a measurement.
{"formula": "UCo2", "space_group": "Fd-3m", "property": "electric field gradients and quadrupole couplings", "method": {"name": "r²SCAN", "program": "dft", "known_error": "In our tests on 74 crystals, none a known magnet or with a U, 83 quadrupole couplings lay typically 10% from the measured ones, but small ones can be far off, and in four salts with nearly degenerate d orbitals Fe's Mössbauer splittings were mostly 1.6 to 3 times too large."}, "notes": ["The gradients are for atoms at rest. Vzz is the tensor's principal value of largest size. A coupling is the size of eQVzz/h, for the isotope's tabulated quadrupole moment Q (Stone, IAEA, INDC(NDS)-0833, 2021).", "Spin–orbit coupling is left out, which can move the gradients at and beside U. In our tests it moved some heavy elements' by next to nothing, and Bi's in Bi₂Se₃ by over half.", "The gradients are those of the magnetic state, whose order, uneven filling of the orbitals or slight distortion can give a site a gradient or an asymmetry that the structure's symmetry forbids. Where it makes a site's atoms differ, the largest is given. An NQR line leaves out the hyperfine field of that order, which would split it.", "The remaining notes are on the crystal's structure and ground state.", "r²SCAN puts the magnetic metals Cr, Fe and Co too low in energy beside many of their compounds, so one that has been made can seem unstable, most of all where that element is among its competing phases.", "A partly filled 5f shell has several states in r²SCAN, and a calculation can end in one that is up to 0.1 eV per atom above the lowest, with another gap and another ranking of the magnetic orders. In our tests, r²SCAN's volumes for metals with moments on uranium ran from 4% too small to 7% too large.", "DFT can miss strong correlation in the 5f bands of uranium, so the real states at the Fermi level may be quite different.", "r²SCAN can give a metal moments that are too large, or that the real one lacks, and can choose the wrong order."], "caution": "The crystal's structure or ground state is in some doubt; see the notes after the results.", "values": {"sites": {"U": {"Vzz_1e21_V_per_m2": 0.0}, "Co": {"Vzz_1e21_V_per_m2": -2.08, "asymmetry": 0.0, "Vzz_axis": "along ⟨111⟩", "isotope": "59Co", "quadrupole_coupling_size_MHz": 21.1, "highest_NQR_line_MHz": 4.53}}}, "structure": {"origin_choice": 2, "cell": {"a": 6.883}, "sites": [["U", "8a", 0.125, 0.125, 0.125], ["Co", "16d", 0.5, 0.5, 0.5]], "relaxed_in": "r²SCAN", "starting_structure": "a measured one from the Crystallography Open Database"}, "ground_state": {"method": "r²SCAN", "program": "dft", "energy_above_hull_meV_per_atom": 10, "magnetic_order": "ferrimagnetic"}, "notes_on_the_results": {"notes": ["Among the atoms of Co, Vzz lies along 4 different directions.", "By Löwdin's projections, Co's d orbitals hold 7.81 electrons, and dxy + dx²−y² − (dxz + dyz)/2 − dz² is +0.10, with z along the axis of Vzz. These counts move charge from anions to cations, so they compare only between sites with like neighbours, and to about 0.03 electron. A positive imbalance makes Vzz more positive, but uneven p orbitals, which aren't counted, often outweigh it.", "The remaining notes are on the crystal's structure and ground state.", "Learned potentials relaxed some other structures of this formula and put them higher, and DFT didn't calculate them, so one may still be lower.", "The ground state's moments on uranium are the spins alone, without the orbital moments that spin–orbit coupling brings. The real moments on uranium, and their order, may be quite different, and in many such metals they vanish."]}, "run_times": {"this_property": ["r²SCAN single point with electric field gradients (6 atoms, 17×17×17 k-mesh, spin-polarised): 46 s on 16 vCPUs (AMD EPYC).", "r²SCAN single point with electric field gradients (6 atoms, 13×13×13 k-mesh, spin-polarised): 79 s on 4 vCPUs (AMD EPYC).", "r²SCAN single point (6 atoms, 10×10×10 k-mesh, spin-polarised): 45 s on 4 vCPUs (AMD EPYC).", "Together these used 21 vCPU-minutes."]}}